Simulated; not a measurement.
{"material": "amorphous Si₈₃Sr₁₇ oxynitride with 76% N", "family": "silicate glasses and oxynitrides", "design": {"base": "Si", "second": "Sr", "second_percent": 17, "third": null, "third_percent": 0, "fourth": null, "fourth_percent": 0, "nitrogen": 76}, "nominal_atomic_percent": {"N": 43.33, "O": 13.68, "Si": 35.68, "Sr": 7.31}, "method": "One cell of this glass, which learned potentials quenched from the melt and DFT then relaxed. One cell's values scatter about the glass's. Springs kept the hot anions from pairing. So fast a quench leaves more disorder than a real glass has, and the composition may really crystallise or unmix. VASP then calculated the cells in r²SCAN+rVV10 at one k-point, without spin. A cell counts as relaxed if no force is over 0.15 eV/Å. A learned potential proposes how the ions follow a strain or a field, and directions in which it slides are pinned. That can leave one cell's modulus a fifth too high. The moduli are Voigt's averages, an upper bound. Neighbours are counted within 1.32 times the cation's usual distance to its three nearest anions, and their means are over the cations. The mean bond length averages each kind of bond's median. The formation energy is from the elements' crystals and molecules, whose runs had their own cutoff and k-meshes, with no correction. The electrons' responses are plain r²SCAN's. The spectrum is of independent electrons on a finer mesh, with the empty bands raised by HSE06's shift. Tauc's line is fitted where α is 30,000 to 200,000 per cm, and no gap is given where it ends well below the cells' lowest transitions. The index is at 633 nm, from ε∞ in a finite field, with that spectrum's dispersion.", "check_against_measurements": {"summary": "Against measurements on dense films and bulk glasses of oxides and oxynitrides, this method's mean error, and its root-mean-square error in a change, were: density 1% low and 5% (45 cases); Young's modulus 18% low and 21% (29 cases); index 1% high and 3% (34 cases); dielectric constant κ 3% low and 37% (76 cases); Tauc gap 13% low and 23% (31 cases, and 1 with no value). Over amorphous materials of all sorts, they were 1% high and 2% for 50 bond lengths, and 1% high and 13% for 53 coordination numbers. No formation energy or thermal conductivity was compared.", "properties": {"density": {"bar": "met", "least_change_taken_as_resolved": "12%"}, "Young's modulus": {"bar": "missed, with an error in a change of 21% (23% among films), against a bar of 11% and 64% for predicting no change", "least_change_taken_as_resolved": "26%"}, "refractive index": {"bar": "missed, with an error in a change of 4.1% among films, against a bar of 3.5% and 19% for predicting no change", "least_change_taken_as_resolved": "7%"}, "dielectric constant κ": {"bar": "missed, with an error in a change of 37% (45% among films), against a bar of 15% and 90% for predicting no change", "least_change_taken_as_resolved": "45%"}, "Tauc gap": {"bar": "missed, with an error in a change of 23%, against a bar of 9% and 39% for predicting no change", "least_change_taken_as_resolved": "26%"}, "mean bond length": {"bar": "missed, with an error in a change of 2.7% among films, against a bar of 2% and 22% for predicting no change", "least_change_taken_as_resolved": "4%"}, "mean coordination number": {"bar": "missed, with an error in a change of 13% (15% among films), against a bar of 10% and 69% for predicting no change", "least_change_taken_as_resolved": "17%"}}}, "atoms_in_the_cell": {"N": 42, "O": 14, "Si": 35, "Sr": 7}, "density_g_per_cm3": 3.258, "youngs_modulus_gpa": 163.672, "mean_coordination": 4.381, "mean_bond_length_angstrom": 1.953, "formation_energy_ev_per_atom": -1.579, "static_dielectric_constant": 8.886, "refractive_index": 1.917, "tauc_gap_ev": 4.476, "bulk_modulus_gpa": 116.126, "shear_modulus_gpa": 64.688, "electronic_dielectric_constant": 3.572, "hse06_gap_between_levels_at_gamma_ev": 4.161, "failures": [], "structure_from_the_learned_potential": {"cubic_cell_side_angstrom": 10.706, "positions_angstrom": {"N": [[6.01, 9.047, 7.784], [10.11, 1.224, 6.847], [1.87, 2.946, 7.4], [2.983, 9.551, 5.748], [8.083, 7.827, 9.173], [5.149, 0.704, 6.537], [2.567, 0.721, 0.564], [7.945, 8.238, 3.37], [5.992, 10.482, 2.622], [8.26, 2.572, 8.257], [2.293, 1.152, 3.021], [0.352, 1.714, 9.449], [8.47, 2.593, 5.248], [8.606, 0.166, 3.896], [9.263, 2.423, 2.658], [6.074, 6.352, 7.651], [9.933, 4.615, 3.251], [3.88, 4.941, 8.89], [1.523, 4.452, 9.651], [2.169, 0.289, 7.561], [3.453, 2.202, 9.325], [10.602, 0.363, 1.39], [6.342, 9.23, 5.026], [6.557, 9.788, 10.461], [9.218, 10.585, 9.512], [3.053, 5.9, 0.785], [0.195, 8.902, 6.845], [4.45, 4.682, 3.207], [9.757, 4.22, 0.2], [0.871, 2.917, 1.293], [10.635, 6.479, 5.171], [10.21, 4.038, 6.838], [6.303, 6.29, 4.769], [5.379, 6.964, 1.886], [3.473, 3.467, 0.962], [5.206, 3.973, 6.135], [2.971, 8.593, 0.997], [1.945, 5.582, 6.911], [6.249, 5.225, 10.316], [0.586, 2.653, 4.824], [8.191, 7.719, 6.314], [4.809, 7.499, 9.867]], "O": [[8.022, 6.324, 1.434], [7.772, 4.789, 6.66], [1.117, 9.663, 10.081], [0.794, 0.026, 5.017], [3.026, 1.581, 5.369], [5.318, 1.413, 0.542], [7.773, 0.168, 6.523], [10.378, 7.095, 2.415], [7.947, 0.721, 1.182], [8.995, 8.68, 0.81], [3.834, 7.21, 4.128], [1.759, 5.351, 3.088], [10.159, 6.511, 7.65], [3.943, 9.949, 9.539]], "Si": [[4.986, 6.258, 3.56], [3.15, 4.773, 2.143], [0.224, 5.95, 3.558], [7.197, 7.747, 7.76], [3.765, 1.912, 0.238], [0.295, 5.551, 6.604], [2.712, 9.864, 10.647], [1.376, 9.904, 6.366], [6.226, 5.239, 6.232], [1.384, 1.313, 1.68], [9.724, 3.14, 4.128], [3.105, 4.547, 10.398], [5.345, 9.112, 9.41], [0.417, 2.634, 6.545], [6.256, 10.169, 6.485], [9.94, 7.678, 6.428], [8.871, 0.871, 5.541], [5.258, 5.975, 9.132], [7.181, 9.834, 3.62], [2.335, 4.482, 8.103], [0.424, 3.337, 10.391], [8.188, 9.224, 10.09], [6.506, 6.143, 0.935], [7.244, 7.725, 4.878], [10.676, 0.142, 10.381], [3.518, 0.322, 6.4], [2.088, 1.661, 8.525], [8.599, 3.408, 6.797], [10.05, 3.658, 1.764], [9.141, 0.808, 2.29], [4.029, 7.326, 0.746], [8.825, 7.628, 2.074], [1.639, 1.299, 4.48], [6.377, 0.242, 1.055], [9.395, 1.306, 8.451]], "Sr": [[8.506, 5.253, 9.146], [0.804, 7.16, 0.003], [3.668, 9.535, 3.326], [5.74, 2.397, 4.296], [2.956, 4.092, 5.131], [5.614, 2.582, 8.22], [3.725, 7.443, 6.523]]}}, "structure_relaxed_by_dft": {"cubic_cell_side_angstrom": 10.707, "positions_angstrom": {"N": [[6.004, 9.048, 7.789], [10.104, 1.24, 6.852], [1.866, 2.943, 7.406], [2.981, 9.555, 5.752], [8.082, 7.827, 9.172], [5.153, 0.712, 6.542], [2.568, 0.713, 0.571], [7.952, 8.242, 3.368], [5.996, 10.485, 2.616], [8.267, 2.579, 8.271], [2.304, 1.16, 3.026], [0.357, 1.709, 9.461], [8.473, 2.591, 5.249], [8.604, 0.174, 3.898], [9.274, 2.423, 2.658], [6.066, 6.355, 7.644], [9.935, 4.62, 3.258], [3.872, 4.943, 8.888], [1.524, 4.442, 9.649], [2.17, 0.279, 7.569], [3.457, 2.186, 9.326], [10.605, 0.355, 1.396], [6.346, 9.229, 5.025], [6.559, 9.782, 10.464], [9.224, 10.584, 9.51], [3.059, 5.892, 0.779], [0.17, 8.936, 6.848], [4.448, 4.681, 3.206], [9.773, 4.244, 0.208], [0.868, 2.906, 1.291], [10.648, 6.501, 5.171], [10.208, 4.047, 6.844], [6.315, 6.282, 4.757], [5.379, 6.954, 1.882], [3.471, 3.458, 0.958], [5.184, 3.984, 6.135], [2.972, 8.586, 1.01], [1.943, 5.579, 6.907], [6.248, 5.22, 10.308], [0.586, 2.668, 4.822], [8.191, 7.718, 6.312], [4.799, 7.494, 9.864]], "O": [[8.029, 6.333, 1.418], [7.758, 4.777, 6.659], [1.121, 9.648, 10.09], [0.797, 0.039, 5.017], [3.028, 1.588, 5.381], [5.329, 1.415, 0.538], [7.773, 0.158, 6.524], [10.379, 7.096, 2.409], [7.952, 0.726, 1.18], [9.001, 8.69, 0.808], [3.838, 7.202, 4.128], [1.751, 5.345, 3.069], [10.171, 6.525, 7.646], [3.943, 9.942, 9.555]], "Si": [[4.996, 6.254, 3.553], [3.155, 4.769, 2.134], [0.223, 5.956, 3.56], [7.197, 7.748, 7.757], [3.77, 1.906, 0.24], [0.292, 5.556, 6.6], [2.713, 9.86, 10.663], [1.374, 9.913, 6.366], [6.221, 5.247, 6.227], [1.387, 1.307, 1.687], [9.717, 3.143, 4.13], [3.104, 4.538, 10.394], [5.344, 9.103, 9.414], [0.419, 2.642, 6.545], [6.252, 10.167, 6.487], [9.935, 7.697, 6.431], [8.873, 0.867, 5.547], [5.254, 5.973, 9.129], [7.182, 9.836, 3.619], [2.328, 4.479, 8.1], [0.425, 3.334, 10.393], [8.194, 9.226, 10.084], [6.51, 6.149, 0.919], [7.25, 7.723, 4.873], [10.681, 0.132, 10.387], [3.521, 0.322, 6.409], [2.09, 1.654, 8.524], [8.601, 3.406, 6.801], [10.061, 3.662, 1.77], [9.145, 0.806, 2.293], [4.03, 7.319, 0.744], [8.827, 7.637, 2.068], [1.64, 1.315, 4.479], [6.384, 0.241, 1.048], [9.399, 1.304, 8.456]], "Sr": [[8.521, 5.262, 9.154], [0.813, 7.146, 0.039], [3.679, 9.532, 3.332], [5.728, 2.399, 4.282], [2.951, 4.09, 5.13], [5.621, 2.611, 8.221], [3.707, 7.433, 6.513]]}}, "run_times": ["melt and quench on the learned potential PET-MAD-S 1.6 (with VASP's single points, to correct its pressure), 6 runs (98 to 102 atoms): 6,784 to 7,809 s each on 4 vCPUs (AMD EPYC).", "r²SCAN+rVV10 relaxation in VASP, 6 runs (98 to 102 atoms): 179 to 3,213 s each on 16 vCPUs (AMD EPYC, Intel Xeon).", "r²SCAN response to a field in VASP, 4 runs (98 to 102 atoms): 691 to 1,503 s each on 16 vCPUs (AMD EPYC, Intel Xeon).", "r²SCAN+rVV10 force constants in VASP, 4 runs (98 to 102 atoms): 398 to 763 s each on 16 vCPUs (AMD EPYC).", "r²SCAN+rVV10 elastic constants in VASP, 6 runs (98 to 102 atoms): 616 to 1,076 s each on 16 vCPUs (AMD EPYC, Intel Xeon).", "HSE06 levels in VASP, 4 runs (98 to 102 atoms): 92 to 178 s each on 16 vCPUs (AMD EPYC, Intel Xeon).", "r²SCAN optical spectrum in VASP, 4 runs (98 to 102 atoms): 525 to 681 s each on 16 vCPUs (AMD EPYC)."]}